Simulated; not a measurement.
{"material": "amorphous In₇₃Sn₂₇ oxide", "nominal_atomic_percent": {"In": 27.7, "O": 62.05, "Sn": 10.25}, "how_its_cells_were_made": "The learned potential PET-MAD-S 1.6 cooled 6 melts of about 101 atoms (starting temperature 3600 to 3900 K) at 78 to 260 K/ps, with its pressure corrected to DFT's, to 45% of their starting temperature, and then to 300 K in a few ps. VASP, in r²SCAN+rVV10 without spin, then relaxed each glass's atoms and volume at 0 K. Springs kept the hot anions from pairing. So fast a quench leaves more disorder than a real glass has, and the composition may really crystallise or unmix.", "cell": "Number 3 of 6. One cell's values scatter about the glass's.", "atoms_in_the_cell": {"In": 28, "O": 64, "Sn": 11}, "structure": {"method": "A learned potential's quench, last relaxed in r²SCAN+rVV10 by our DFT code.", "cubic_cell_side_angstrom": 10.981, "positions_angstrom": {"In": [[8.0, 8.3, 0.7], [10.12, 4.28, 10.01], [1.42, 5.53, 2.12], [1.69, 4.21, 7.89], [0.25, 10.02, 9.58], [4.34, 4.13, 0.21], [5.88, 2.09, 6.42], [4.95, 7.52, 1.95], [9.05, 0.16, 1.09], [4.16, 1.49, 9.35], [0.67, 0.46, 3.29], [2.62, 8.77, 3.98], [5.0, 8.91, 9.72], [2.49, 7.8, 7.3], [5.66, 10.47, 3.56], [5.31, 9.93, 6.64], [6.46, 4.28, 3.96], [10.74, 6.37, 5.11], [2.43, 0.53, 6.22], [0.84, 3.42, 4.92], [3.39, 5.61, 4.52], [7.22, 6.22, 9.49], [8.49, 1.1, 4.68], [10.19, 7.18, 8.47], [8.22, 8.53, 3.89], [10.57, 1.54, 7.8], [9.82, 3.32, 2.38], [10.58, 9.55, 6.26]], "O": [[1.19, 2.44, 6.78], [5.14, 3.62, 2.07], [9.42, 0.36, 6.38], [6.06, 7.58, 0.1], [9.8, 10.05, 3.13], [10.18, 9.46, 0.44], [2.39, 1.23, 1.91], [0.22, 3.9, 0.88], [0.52, 7.59, 6.72], [10.9, 4.83, 3.46], [6.42, 8.65, 5.25], [0.52, 5.55, 9.15], [0.55, 2.74, 9.43], [3.01, 6.15, 8.52], [7.67, 0.77, 2.72], [7.66, 2.91, 5.45], [2.2, 1.71, 4.45], [0.96, 10.76, 7.63], [3.05, 2.59, 10.75], [2.58, 4.06, 3.25], [7.78, 3.57, 2.52], [3.93, 10.33, 5.02], [10.34, 2.04, 4.06], [10.25, 4.55, 6.06], [4.11, 9.45, 2.44], [9.7, 0.55, 9.48], [6.55, 0.32, 5.35], [5.04, 1.05, 2.31], [6.99, 1.12, 8.35], [9.59, 9.19, 8.22], [3.63, 3.43, 8.24], [10.7, 1.4, 1.5], [8.1, 4.43, 10.36], [5.87, 6.76, 7.76], [4.82, 5.1, 5.99], [8.15, 1.94, 0.28], [8.89, 7.18, 10.19], [8.64, 5.9, 7.92], [5.0, 2.82, 4.61], [4.31, 0.92, 7.32], [1.82, 5.1, 5.86], [7.52, 5.61, 5.31], [5.72, 2.5, 10.55], [2.75, 5.38, 0.44], [6.5, 3.75, 7.78], [1.13, 8.18, 9.17], [9.1, 7.45, 2.29], [3.83, 9.17, 7.98], [0.77, 7.52, 3.67], [1.69, 0.17, 10.57], [6.53, 9.37, 8.29], [5.53, 6.2, 3.66], [9.11, 3.09, 8.21], [0.66, 7.01, 0.84], [5.41, 5.25, 9.89], [4.48, 10.78, 10.58], [9.37, 8.0, 5.42], [3.63, 7.54, 5.52], [3.32, 8.33, 0.03], [1.2, 10.15, 4.96], [1.51, 9.7, 2.2], [6.73, 8.9, 2.5], [3.1, 6.88, 2.8], [7.59, 10.15, 10.8]], "Sn": [[3.67, 2.35, 3.15], [4.76, 5.05, 8.02], [1.21, 2.07, 0.27], [2.04, 6.85, 10.32], [6.59, 2.16, 1.55], [10.86, 8.44, 2.07], [5.92, 6.82, 5.7], [7.45, 2.73, 9.46], [8.39, 4.36, 6.7], [8.09, 10.44, 8.86], [3.02, 10.32, 0.92]]}}, "density": {"method": "The volume that VASP's r²SCAN+rVV10 gave after the learned potential's quench.", "known_error": "It was 4% from the measured density (root mean square) in 45 oxide glasses and dense films.", "g_per_cm3": 6.95}, "thermal_conductivity": {"method": "Calculated by the harmonic theory of Allen and Feldman, in r²SCAN+rVV10 without spin, by our plane-wave PAW DFT code. That relaxed the cell's atoms again at its volume, to 0.003 eV/Å, and found its force constants by perturbation theory, at 500 eV and Γ. They were interpolated to 4×4×4 wavevectors, with the long-ranged forces of the Born charges. A mode's diffusivity sums its couplings to the others by the heat flux, and we gave that sum's delta function a Gaussian's standard deviation of 1 meV, which is four spacings of the lower half of the modes. The modes have Bose–Einstein statistics, and the structure is frozen at every temperature. Anharmonicity, the long free paths of sound waves, any electrons' heat and a film's interfaces are left out.", "known_error": "It usually reads low, and it failed its check on films. For about 55 bulk oxide glasses at room temperature, it gave a median 0.8 of the measured value, and 0.65 to 1.1 for eight in ten. About a quarter of those were measured as diffusivities, which we multiplied by our own heat capacities. For 19 oxide and nitride films the median was 0.8 too, but that range was 0.5 to 1.6, and it predicted the changes between one laboratory's films no better than assuming none. In–Zn and In–Ga–Zn oxides read 0.45 to 0.75, and no oxide of Hf or Zr could be checked. Other temperatures are nearly unchecked, and the cold values can be much lower still, as Si₃N₄'s was at 100 K.", "cautions": ["Some of these results are doubtful; see the notes after them."], "at_300_k_w_per_m_k": 0.848, "along_x_y_and_z_at_300_k_w_per_m_k": [0.885, 0.813, 0.847], "by_temperature_w_per_m_k": {"100 K": 0.458, "150 K": 0.612, "200 K": 0.721, "250 K": 0.796, "300 K": 0.848, "400 K": 0.91, "500 K": 0.944, "600 K": 0.964}, "notes_on_the_results": {"cautions": ["In this cell, the Bragg reflections are near or over our limit for a glass, so there may be some crystalline order."]}}, "dielectric_response": {"method": "Perturbation theory in r²SCAN+rVV10 by our DFT code, on a shifted 2×2×2 mesh, with the ions' part from the harmonic modes at Γ. One soft mode can dominate that part in a cell.", "known_error": "These weren't themselves checked against measurements. In 356 oxide cells both constants were a median 2% above those of a method in VASP, whose static constant erred by about 25% against measured oxides. That one was 1.6 to 1.8 times too high for five of nine films with much La or Zr, and only 0.4 to 0.6 of the four highest measured constants, those of Nb₂O₅, SrTa₂O₆, LaLuO₃ and a bismuth borate.", "electronic_dielectric_constant": 4.46, "static_dielectric_constant": 14.6, "mean_born_charges_e": {"In": 3.33, "O": -2.15, "Sn": 4.04}}, "notes_on_the_results": {"remarks": ["1 of the 6 melts showed Bragg peaks at first, and ended amorphous only when cooled again, faster."]}, "run_times": ["r²SCAN+rVV10 relaxation, perturbation theory with a field and Allen–Feldman sums in our DFT code (103 atoms): 719 s on 16 vCPUs (AMD EPYC)."]}